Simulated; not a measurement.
{"formula": "Ba3Pd4Sn4", "space_group": "Immm", "property": "electric field gradients and quadrupole couplings", "method": {"name": "r²SCAN", "program": "our DFT code", "known_error": "In our tests on 74 crystals, 83 quadrupole couplings of various elements lay typically 10% from the measured ones, and within 25% four times in five, though small ones can be far off."}, "notes": ["The gradients are for atoms at rest. Vzz is the tensor's principal value of largest size. A coupling is the size of eQVzz/h, for the isotope's tabulated quadrupole moment Q (Stone, IAEA, INDC(NDS)-0833, 2021). A site's number counts its element's sites in the structure's order.", "Spin–orbit coupling is left out, which can move the gradients at and beside Sn. In our tests it moved some heavy elements' by next to nothing, and Bi's in Bi₂Se₃ by over half."], "caution": "Some of these results are doubtful; see the notes after them.", "values": {"sites": {"Ba1": {"Vzz_1e21_V_per_m2": 8.18, "asymmetry": 0.62, "Vzz_axis": "along a", "isotope": "137Ba", "quadrupole_coupling_size_MHz": 46.7, "highest_NQR_line_MHz": 24.8}, "Ba2": {"Vzz_1e21_V_per_m2": 5.87, "asymmetry": 0.32, "Vzz_axis": "along c", "isotope": "137Ba", "quadrupole_coupling_size_MHz": 33.5, "highest_NQR_line_MHz": 17.0}, "Pd1": {"Vzz_1e21_V_per_m2": -5.99, "asymmetry": 0.92, "isotope": "105Pd", "quadrupole_coupling_size_MHz": 95.6, "highest_NQR_line_MHz": 25.6}, "Pd2": {"Vzz_1e21_V_per_m2": -1.71, "asymmetry": 0.35, "isotope": "105Pd", "quadrupole_coupling_size_MHz": 27.2, "highest_NQR_line_MHz": 7.98}, "Sn1": {"Vzz_1e21_V_per_m2": -10.8, "asymmetry": 0.08}, "Sn2": {"Vzz_1e21_V_per_m2": 6.27, "asymmetry": 0.96}}}, "structure": {"cell": {"a": 4.694, "b": 4.78, "c": 27.048}, "sites": [["Ba", "2a", 0, 0, 0], ["Ba", "4j", 0.5, 0, 0.1457], ["Pd", "4i", 0, 0, 0.4494], ["Pd", "4j", 0.5, 0, 0.3012], ["Sn", "4i", 0, 0, 0.2496], ["Sn", "4j", 0.5, 0, 0.4009]], "relaxed_in": "r²SCAN", "starting_structure": "a calculated one from the Alexandria database"}, "ground_state": {"method": "r²SCAN", "program": "our DFT code", "energy_above_hull_meV_per_atom": 92, "magnetic_order": "none"}, "notes_on_the_results": {"notes": ["The gradient at Pd1 and Pd2 is what is left of large parts that cancel. In our repeats of gradients over 0.3 × 10²¹ V/m² that passed our other checks, our DFT code's and VASP's sizes differed by over a quarter at 3 of 36 sites of Pd and 12 of 55 of Pt.", "At Pd1, Pd2, Sn1 and Sn2, a coarser mesh of k-points may change the gradient by up to a quarter, or by 0.04 × 10²¹ V/m² where it is small.", "Where the asymmetry is near 1, Vzz's sign and axis say little."]}, "run_times": {"this_property": ["Our DFT code, r²SCAN single point with electric field gradients (11 atoms, 675 k-points): 18 s on 16 vCPUs (AMD EPYC).", "Our DFT code, r²SCAN single point with electric field gradients (11 atoms, 288 k-points): 66 s on 4 vCPUs (Intel Xeon).", "Together these used 9.2 vCPU-minutes."]}}